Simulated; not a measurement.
{"formula": "RbWO2F3", "space_group": "Imma", "property": "band gap", "method": {"name": "HSE06, without phonons or spin–orbit coupling, but for the values that name the coupling", "program": "dft"}, "notes": ["The change that spin–orbit coupling makes to the gap is from HSE06 made self-consistent with it.", "Coordinates of k are in the reciprocal axes of the conventional cell."], "structure": {"cell": {"a": 5.562, "b": 6.319, "c": 13.604}, "sites": [["Rb", "4e", 0, 0.25, 0.6293], ["W", "4e", 0, 0.25, 0.1293], ["O", "8i", 0.2397, 0.25, 0.0499], ["F", "4c", 0.25, 0.25, 0.25], ["F", "8h", 0, 0.042, 0.8358]], "relaxed_in": "r²SCAN", "starting_structure": "a calculated one from the Open Quantum Materials Database"}, "values": {"band_gap_eV": 5.79, "gap_type": "indirect, but nearly direct", "valence_top_at": "zone-boundary point k = (0, 0, 1)", "conduction_bottom_at": "zone-boundary point k = (0, 0.5, 0.5)", "least_direct_gap_eV": 5.81, "least_direct_gap_at": "zone-boundary point k = (0, 0.5, 0.5)", "band_gap_with_spin_orbit_eV": 5.65, "least_direct_gap_with_spin_orbit_eV": 5.67}, "ground_state": {"method": "r²SCAN", "program": "dft", "energy_above_hull_meV_per_atom": 12, "band_gap_eV": 4.58, "band_gap_with_spin_orbit_eV": 4.44, "magnetic_order": "none"}, "notes_on_the_results": {"on_the_method": {"known_error": "In our tests on 35 oxides of early transition metals to which it gave over 4 eV, HSE06's gap was always wider than the measured one, mostly an edge of absorption, by 1.0 eV on average."}}, "run_times": {"this_property": ["HSE06 single point with band energies, 2 runs (14 atoms): 8 s (16 k-points, bands at 2 k-points) and 23 s (32 k-points, bands at 6 k-points) on 16 vCPUs.", "HSE06+SOC single point with band energies (14 atoms, 16 k-points, bands at 2 k-points): 62 s on 16 vCPUs (Intel Xeon).", "Together these used 25 vCPU-minutes."]}}